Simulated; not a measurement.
{"formula": "CuHgH2F6", "space_group": "P2_1/c", "property": "relaxed structure and formation energy", "method": {"name": "r²SCAN+U (U = 3 eV on Cu)", "program": "dft", "known_error": "On oxides, oxysalts and halides of mono- and divalent Cu in our tests, each left out of the fit of its elements' energies, it missed measured formation enthalpies by 0.02 eV per atom on average. Its competing phases and elements may have used any of our builds. Put on one zero, their energies agreed within 0.13 meV per atom in nine of ten, but about one magnetic run in fifty ended in another state."}, "notes": ["A learned potential took the relaxation's first steps, and DFT finished it. No distortion of lower symmetry was looked for, except any that an order of spins or orbitals brings, so the crystal may be unstable against one.", "The values with spin–orbit coupling rest on a further run, with no atom moved and the spins started along c. All the others leave it out.", "The hull is built from a list of measured and predicted phases of these elements, in the same method. Most of those were relaxed by a learned potential and then loosely by DFT, which in a few left the potential's cell as it was.", "The energies of the metals with a U, and of O₂, F₂ and Cl₂, each have a shift that is fitted to measured formation enthalpies.", "The formation energy leaves out zero-point energy, which matters with so much hydrogen.", "A label such as F1 counts that element's sites, in the structure's order.", "Our list of phases has no other structure of this formula, so none was compared.", "In our tests on five chlorides and bromides, the gap in r²SCAN with a U was up to 1.5 eV too narrow. We have tested no fluoride, whose gap may be several eV too narrow.", "r²SCAN+U can choose the wrong magnetic order, or give one to a crystal that really has none."], "caution": "Some of these results are doubtful; see the notes after them.", "values": {"formation_energy_eV_per_atom": -1.679, "energy_above_hull_meV_per_atom": 37, "band_gap_eV": 2.82, "gap_is_direct": false, "least_direct_gap_eV": 2.92, "density_g_per_cm3": 5.21, "volume_Å3_per_atom": 12.11, "magnetic_order": "antiferromagnetic", "kind_of_order_is_decided_in_this_method": false, "net_moment_μB_per_formula_unit": 0.0, "formation_energy_with_spin_orbit_eV_per_atom": -1.674, "band_gap_with_spin_orbit_eV": 2.77, "dimensions_of_bonding": 3, "is_polar": false, "nearest_neighbours_Å": {"H–F": 1.04, "Cu–F": 1.92, "Hg–F": 2.12}, "neighbours": {"Cu": "6 F (2 at 1.92, 2 at 1.94 and 2 at 2.26 Å) [CuF₆ octahedron, uneven bonds, angles 87 to 93°]", "Hg": "6 F (2 at 2.12, 2 at 2.46 and 2 at 2.49 Å, the nearest two 180° apart)", "H": "2 F at 1.04 and 1.25 Å (177° apart)", "F1": "1 H at 1.04 Å, 1 Cu at 2.26 Å and 1 Hg at 2.46 Å (Cu–F–Hg 118°)", "F2": "1 H at 1.25 Å, 1 Cu at 1.94 Å and 1 Hg at 2.49 Å (Cu–F–Hg 132°)", "F3": "1 Cu at 1.92 Å and 1 Hg at 2.12 Å (Cu–F–Hg 136°)"}, "shortest_distances_of_other_pairs_Å": {"Cu–Hg": 3.74}, "lowest_mixture_of_other_formulas": [{"formula": "CuHgF4", "space_group": "I4/mcm", "share_of_atoms": 0.6, "formation_energy_eV_per_atom": -1.755, "structure_is_by_analogy": true}, {"formula": "HF", "space_group": "Cmc2_1", "share_of_atoms": 0.4, "formation_energy_eV_per_atom": -1.657, "structure_is_from": "our own calculations"}], "energy_above_that_mixture_meV_per_atom": 37}, "structure": {"cell": {"a": 5.429, "b": 5.998, "c": 8.766, "beta": 121.92}, "sites": [["Cu", "2a", 0, 0, 0], ["Hg", "2d", 0.5, 0, 0.5], ["H", "4e", 0.0979, 0.1499, 0.7485], ["F", "4e", 0.0183, 0.6624, 0.8915], ["F", "4e", 0.2276, 0.1423, 0.9165], ["F", "4e", 0.3484, 0.5609, 0.7262]], "relaxed_in": "r²SCAN+U (U = 3 eV on Cu)", "before_relaxation": {"source": "a calculated one from the Alexandria database", "space_group": "P2_1/c", "cell": {"a": 5.676, "b": 6.012, "c": 9.075, "beta": 123.58}, "sites": [["Cu", "2a", 0, 0, 0], ["Hg", "2d", 0.5, 0, 0.5], ["H", "4e", 0.0851, 0.1469, 0.7514], ["F", "4e", 0.0329, 0.656, 0.8895], ["F", "4e", 0.2168, 0.1434, 0.9165], ["F", "4e", 0.3478, 0.5531, 0.724]]}}, "notes_on_the_results": {"notes": ["The lowest orders that were compared lie within 1 meV per magnetic atom of each other, so in this method the crystal would order only below about 10 K, if at all, unless other pairs of spins couple more strongly.", "Through its 6 F, Cu shares corners with 6 Hg. Through its 6 F, Hg shares corners with 6 Cu.", "The formation energy is relative to Cu's fitted energy, solid Hg, H₂ molecules and F₂'s fitted energy.", "The magnetic order is undecided, since the lowest states are too close to rank with confidence.", "Occupations of the d shells' natural orbitals, out of 1 for each spin, with U = 3 eV on Cu: Cu, majority 1.00 × 2, 0.99 × 3 and minority 1.00 × 2, 0.99 × 2, 0.21.", "The electrons with a U may settle in several states, and this is the lowest that a search found in this cell.", "The band gap is indirect, from the zone-boundary point k = (0.5, 0.5, −0.5) to Γ. The least direct gap lies at the zone-boundary point k = (0.5, 0.5, −0.5). Here k is in the reciprocal axes of the conventional cell."]}, "run_times": {"relaxation_and_ground_state": ["The learned potential PET-MAD, first guess at the structure, which DFT may not use (20 atoms): 19 s on 4 vCPUs (Intel Xeon).", "r²SCAN+U single point, 10 runs (20 atoms): from 9 s (36 k-points, light settings) to 42 s (36 k-points, spin-polarised) on 4 vCPUs (Intel Xeon), summing to 4.4 min.", "r²SCAN+U single point, 11 runs (spin-polarised): from 7 s (40 atoms, 18 k-points, light settings) to 41 s (40 atoms, 20 k-points, light settings) on 16 vCPUs, summing to 4.1 min.", "r²SCAN+U search for the lowest filling of the orbitals, 2 runs (20 atoms, 12 k-points, spin-polarised, light settings): 41 to 64 s each on 4 vCPUs (Intel Xeon).", "r²SCAN+U relaxation (20 atoms, 36 k-points, spin-polarised, 12 steps): 13 s on 16 vCPUs (AMD EPYC).", "r²SCAN+U single point with band energies, 3 runs (20 atoms, spin-polarised): from 10 s (24 k-points, bands at 14 k-points) to 92 s (160 k-points, bands at 147 k-points) on 16 vCPUs (Intel Xeon), summing to 2.3 min.", "r²SCAN+U+SOC single point with band energies (20 atoms, 24 k-points, bands at 14 k-points): 35 s on 16 vCPUs (Intel Xeon).", "Together these used 2.4 vCPU-hours."]}}